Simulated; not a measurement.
{"formula": "Ag2SnGeS4", "space_group": "Pmn2_1", "property": "Seebeck coefficient against doping and temperature", "of": {"carriers": "holes"}, "method": {"name": "Boltzmann equation at a constant relaxation time, on r²SCAN's bands with spin–orbit coupling", "program": "The DFT code and BoltzTraP2 26.3.1", "known_error": "In our only tests with gaps over 1 eV in r²SCAN, on three oxides and TiCoSb, whose gaps reach 2.2 eV, it fell short of all 14 measured coefficients, typically by a third. Our checks add no k-points between the lines that a note describes, so a value can occasionally be off by several times what they show, above all where many bands cross near an edge, as in a supercell."}, "notes": ["Each mass is that of one parabolic band with as many holes and the same conductivity or Seebeck coefficient.", "While one sign of carrier conducts, the coefficient depends on how the relaxation time changes with energy, and not on its length. The second set of values has scattering in proportion to the density of states, which in doped crystals missed measurements by more, nearly always falling short, and sometimes had the wrong sign.", "The highest power factor is sought among the dopings of 10¹⁷ to 10²¹ per cm³ that give the coefficient the carriers' own sign, and leave the Fermi level within 0.5 eV of the gap.", "Doping only moves the Fermi level in the static crystal's bands, which is crude at 10²¹ per cm³. Phonon drag and polarons are left out, and whether the crystal can be so doped or so heated isn't calculated.", "The remaining notes are on the crystal's structure and ground state.", "r²SCAN puts Cu's and Ag's filled d levels too high, so such a compound's gap is typically 0.6 to 1.1 eV too narrow, and can close."], "caution": "Some of these results are doubtful; see the notes after them.", "values": {"net_doping_per_cm3": [1e+18, 1e+19, 1e+20, 1e+21], "seebeck_coefficient_microvolt_per_K": {"300 K": [598, 401, 208, 51], "600 K": [672, 473, 276, 96], "900 K": [713, 515, 317, 128]}, "seebeck_coefficient_with_scattering_by_density_of_states_microvolt_per_K": {"300 K": [540, 345, 170, 13], "600 K": [628, 429, 234, 49], "900 K": [669, 470, 273, 80]}, "seebeck_coefficient_by_axis_microvolt_per_K": {"a": {"300 K": [599, 401, 208, 49], "600 K": [669, 471, 274, 89], "900 K": [707, 509, 311, 118]}, "b": {"300 K": [605, 407, 212, 52], "600 K": [675, 477, 280, 99], "900 K": [717, 519, 321, 132]}, "c": {"300 K": [null, null, null, 130], "600 K": [738, 541, 357, 235], "900 K": [836, 639, 444, 255]}}, "conductivity_over_relaxation_time_1e18_per_ohm_m_s": {"300 K": [0.052, 0.52, 5.2, 41], "600 K": [0.045, 0.45, 4.4, 36], "900 K": [0.037, 0.37, 3.6, 29]}, "conductivity_over_relaxation_time_by_axis_1e18_per_ohm_m_s": {"a": {"300 K": [0.13, 1.3, 13, 100], "600 K": [0.11, 1.1, 11, 88], "900 K": [0.091, 0.9, 8.8, 70]}, "b": {"300 K": [0.021, 0.21, 2.1, 17], "600 K": [0.019, 0.19, 1.9, 15], "900 K": [0.016, 0.16, 1.5, 13]}, "c": {"300 K": [null, null, null, 2.2], "600 K": [0.003, 0.03, 0.29, 3.7], "900 K": [0.0039, 0.039, 0.4, 4.8]}}, "undoped_seebeck_coefficient_microvolt_per_K": {"900 K": 150}, "undoped_seebeck_coefficient_with_scattering_by_density_of_states_microvolt_per_K": {"900 K": 328}, "undoped_seebeck_coefficient_by_axis_microvolt_per_K": {"a": {"900 K": 324}, "b": {"900 K": 376}, "c": {"900 K": -852}}, "undoped_conductivity_over_relaxation_time_1e18_per_ohm_m_s": {"900 K": 0.00042}, "undoped_conductivity_over_relaxation_time_by_axis_1e18_per_ohm_m_s": {"a": {"900 K": 0.00091}, "b": {"900 K": 0.00015}, "c": {"900 K": 0.00019}}, "undoped_carriers_of_each_sign_per_cm3": {"900 K": 6600000000000000.0}, "fermi_level_below_the_valence_band_top_eV": {"300 K": [-0.11, -0.05, 0.02, 0.16], "600 K": [-0.28, -0.16, -0.04, 0.14], "900 K": [-0.48, -0.3, -0.11, 0.1]}, "conductivity_mass_in_electron_masses": {"300 K": [0.54, 0.54, 0.55, 0.68], "600 K": [0.62, 0.62, 0.63, 0.79], "900 K": [0.77, 0.77, 0.78, 0.96]}, "seebeck_mass_in_electron_masses": {"300 K": [2.3, 2.3, 2.2, 1.7], "600 K": [2.0, 2.0, 2.0, 1.7], "900 K": [1.8, 1.8, 1.8, 1.6]}, "highest_power_factor_over_relaxation_time_1e10_W_per_m_K2_s": {"300 K": 24, "600 K": 44, "900 K": 55}, "doping_at_that_power_factor_per_cm3": {"300 K": 2e+20, "600 K": 4e+20, "900 K": 5e+20}, "seebeck_coefficient_at_that_power_factor_microvolt_per_K": {"300 K": 162, "600 K": 172, "900 K": 182}, "gap_of_these_bands_eV": 1.74}, "structure": {"cell": {"a": 9.177, "b": 6.549, "c": 6.229}, "sites": [["Ag", "4b", 0.2464, 0.2007, 0], ["Sn", "2a", 0, 0.7357, 0.0324], ["Ge", "2a", 0, 0.3385, 0.4964], ["S", "2a", 0, 0.347, 0.1324], ["S", "2a", 0, 0.663, 0.6123], ["S", "4b", 0.2037, 0.1863, 0.5945]], "relaxed_in": "r²SCAN", "starting_structure": "a calculated one from the Alexandria database"}, "ground_state": {"method": "r²SCAN", "program": "dft", "energy_above_hull_meV_per_atom": 11, "magnetic_order": "none"}, "notes_on_the_results": {"notes": ["The bands have a gap of 1.74 eV, against a gap of 1.77 eV without spin–orbit coupling.", "Within 0.3 eV of their top, the valence bands have maxima at the zone-boundary point k = (0.5, 0.5, 0.5) (one valley, shared by 2 bands), at the zone-boundary point k = (0.5, 0.5, 0) (one valley, shared by 2 bands, 0.02 eV lower), at the zone-boundary point k = (0, 0.5, 0) (one valley, 0.17 eV lower) and at a point near k = (0.04, 0.07, 0.42) (2 valleys, 0.27 eV lower). Here k is in the reciprocal axes of the conventional cell. Valleys with a barrier of under 15 meV between them count as one. Where two bands cross, the interpolation can make the crossing look like a valley.", "The sums count the calculated bands' states within 1.2 eV of the band edges, with BoltzTraP2's limit on the Fermi function's argument (fd._FD_XMAX) set to 60. For the second set, our script finds the mean squared velocity at each energy in bins of 0.005 meV, on up to eight randomly shifted k-meshes.", "BoltzTraP2 interpolated the bands from 2,654 k-points that symmetry leaves distinct, and misses further points near the edges by about 1 meV. The crystal's lattice planes lie up to 9.2 Å apart, so each k-point near a band edge was put on a line of 12 across the zone, at right angles to those planes. As a check, the sums were repeated with lines of half as many, and with a Fourier series that is smoother from one line to the next, each time with other random shifts. That changes the given tables of Seebeck coefficients and conductivities by 5% or less, with a coefficient's size taken as at least 86 μV/K and at most 500. Any that it changes by over 5%, or doesn't give, is null, as is an axis's coefficient wherever its conductivity is. So is any mass or power factor that rests on one, or itself changes by over 10%, or whose best doping isn't settled.", "The undoped values hang on the gap, and the coefficient above all on the assumption that electrons and holes have the same relaxation time. At 900 K they hold only for a perfect crystal, since a real one's defects can outnumber so few carriers. At 300 and 600 K so few carriers cross the gap that they aren't given.", "The values without an axis are for grains of all orientations side by side. It can conduct under 5% as well along c as it does at best, so the coefficient there is of little use."]}, "run_times": {"this_property": ["r²SCAN+SOC single point with band energies, 5 runs (16 atoms, 24 k-points): from 21 s (bands at 26 k-points) to 4.4 min (bands at 189 k-points) on 16 vCPUs, summing to 14 min.", "r²SCAN+SOC single point with band energies, 10 runs (16 atoms, 24 k-points): from 3.5 min (bands at 207 k-points) to 4.8 min (bands at 208 k-points) on 16 vCPUs (Intel Xeon), summing to 42 min.", "BoltzTraP2, band interpolation and Boltzmann transport, 3 runs (16 atoms, 28 bands): from 61 s to 78 s (both of those: 2,654 irreducible k-points) on 4 vCPUs (AMD EPYC), summing to 3.4 min.", "BoltzTraP2, band interpolation and search for valleys (16 atoms, 28 bands, 585 irreducible k-points): 10 s on 4 vCPUs (Intel Xeon).", "Together these used 15 vCPU-hours."]}}